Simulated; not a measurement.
{"material": "ScPd on Ge(001)", "family": "metallic compounds on silicon and germanium", "design": {"semiconductor": "Ge", "face": "(001)", "contact": "ScPd"}, "name": "ScPd on Ge(001)", "semiconductor": "Ge", "semiconductor_face": "(001)", "contact": "ScPd", "contact_structure": "relaxed from COD 1523179", "contact_space_group": "Pm-3m", "spin": "none, so any magnetic order is left out", "terminating_element": null, "segregated_element": null, "method": "Periodic cells of alternating semiconductor and contact, each with two interfaces and its own orientation of the contact, which takes the strain. The learned potential PET-MAD chose each cell's endings and arrangement. Our DFT code then relaxed all but the semiconductor's middle in r²SCAN (PAW, 480 eV). A barrier joins r²SCAN's Fermi level to the bulk's HSE06 band edges through the electrostatic potential in that middle, with spin–orbit coupling in the valence edge. It and the interface energy are means of the cell's two interfaces. The interface energy is against the bulk semiconductor and the strained contact, whose strain energy is the learned potential's, at the chemical potentials given, which are in the middle of any range that is left free, and against the pure element for any added atoms. That with no reservoir has each cell at the potentials that favour it least, of those that the two crystals allow. A relaxation has settled once its forces are under 0.12 eV/Å and the next step promises under 0.03 eV, or once they are under 0.35 eV/Å and two steps have gained under 0.03 eV.", "check_against_measurements": {"summary": "This method failed its comparison with measurements on such contacts. Against published barriers of 12 compound contacts on Si and Ge, half of them sputtered nitrides and most with one reading, it was 0.30 eV off (root mean square). The difference between two contacts was 0.36 eV off, which is worse than the 0.26 eV of predicting none, and had the right sign in only 7 of 18 pairs that differ by 0.2 eV or more. Three of the nitrides, including the worst miss, had an amorphous layer at the interface, which the calculation lacks, but it fails without them too. SiGe and interface energies are unchecked. So these values are this method's, and aren't known to be a real contact's.", "properties": {}}, "known_limit": "In the comparison with measurements, six of the seven contacts on Ge whose electron barriers were calculated under 0.35 eV measure 0.49 to 0.60 eV. So a low calculated electron barrier on Ge, or a high one for holes, is probably not a real contact's.", "notes": ["every interface is clean and at 0 K; the search lets the outer 3 to 4 Å of each crystal mix, which for a reactive metal can take up most or all of the contact, as that may be only 11 Å thick", "the search is short and can miss the lowest arrangement, and the barriers have no image lowering or band bending", "the k-mesh is shifted to leave out the zone's centre, so states at a band's very edge aren't sampled; a negative barrier means that the Fermi level lies in the band, and its size is rough", "VASP supplied the band edges' small steps from the k-mesh to the true extrema, and the spin–orbit shift"], "caution": "Some of these results are doubtful; see the notes after them.", "electron_barrier_eV": 0.23, "hole_barrier_eV": 0.42, "hse06_band_gap_eV": 0.65, "interface_energy_J_per_m2": 0.21, "interface_energy_with_no_reservoir_J_per_m2": 0.65, "values_are": "means over the cells", "cells_without_a_result": 0, "barrier_standard_error_eV": 0.07, "barrier_standard_error_is": "from the 0.14 eV by which such a contact's cells usually scatter", "chemical_potentials_against_the_elements_eV": {"Ge": 0.0, "Sc": -0.93, "Pd": -0.93}, "cells": [{"contact_face": "(111)", "contact_strains_percent": [3.4, -0.5], "area_angstrom2": 96.6, "formula": "Ge94Pd30Sc37", "electron_barrier_eV": 0.26, "hole_barrier_eV": 0.39, "interface_energy_J_per_m2": 0.09, "k_mesh": [4, 2, 1], "largest_force_eV_per_angstrom": 0.1, "relaxation_settled": true, "thickest_mixed_layer_angstrom": 2.7, "contact_atoms": 67, "contact_atoms_over_3.6_angstrom_from_the_semiconductors": 29, "structure_from_the_learned_potential": {"lattice_angstrom": [[-8.027, 0.0, 0.0], [-4.013, -12.04, 0.0], [0.169, -1.761, 34.695]], "species": ["Pd", "Pd", "Pd", "Pd", "Pd", "Sc", "Sc", "Sc", "Sc", "Sc", "Pd", "Ge", "Pd", "Pd", "Ge", "Ge", "Ge", "Pd", "Pd", "Sc", "Ge", "Ge", "Sc", "Sc", "Sc", "Sc", "Sc", "Ge", "Ge", "Ge", "Ge", "Ge", "Ge", "Ge", "Ge", "Ge", "Ge", "Ge", "Ge", "Ge", "Ge", "Ge", "Ge", "Ge", "Ge", "Ge", "Ge", "Ge", "Ge", "Ge", "Ge", "Ge", "Ge", "Ge", "Ge", "Ge", "Ge", "Ge", "Ge", "Ge", "Ge", "Ge", "Ge", "Ge", "Ge", "Ge", "Ge", "Ge", "Ge", "Ge", "Ge", "Ge", "Ge", "Ge", "Ge", "Ge", "Ge", "Ge", "Ge", "Ge", "Ge", "Ge", "Ge", "Ge", "Ge", "Ge", "Ge", "Ge", "Ge", "Ge", "Ge", "Ge", "Ge", "Ge", "Ge", "Ge", "Ge", "Ge", "Ge", "Ge", "Ge", "Ge", "Ge", "Ge", "Ge", "Ge", "Ge", "Ge", "Ge", "Sc", "Sc", "Ge", "Ge", "Ge", "Ge", "Ge", "Sc", "Sc", "Ge", "Sc", "Sc", "Pd", "Pd", "Pd", "Pd", "Pd", "Sc", "Sc", "Sc", "Sc", "Sc", "Pd", "Pd", "Pd", "Pd", "Pd", "Sc", "Sc", "Sc", "Sc", "Sc", "Pd", "Pd", "Pd", "Pd", "Pd", "Sc", "Sc", "Sc", "Sc", "Sc", "Pd", "Pd", "Pd", "Pd", "Pd", "Sc", "Sc", "Sc", "Sc", "Sc"], "cartesian_positions_angstrom": [[-10.104, -6.944, -15.411], [-2.139, -2.238, -15.368], [-6.083, -4.672, -15.341], [-6.126, -9.624, -15.143], [-6.126, 0.107, -14.961], [-7.449, -7.066, -14.125], [-3.445, -4.679, -14.259], [-3.281, -9.139, -13.978], [-7.594, -2.268, -14.008], [-3.337, -0.007, -13.986], [-4.873, -2.398, -13.475], [-8.83, -4.83, -13.374], [-4.642, -11.402, -13.122], [-4.823, -6.77, -13.092], [-8.521, -9.45, -13.078], [-6.093, -4.573, -12.775], [-5.816, -9.116, -12.633], [-9.966, -6.998, -12.558], [-2.097, -2.829, -12.53], [-10.03, -11.68, -12.067], [-8.213, -1.298, -11.46], [-3.94, -1.371, -11.397], [-3.804, -4.366, -11.015], [-6.831, -10.875, -10.81], [-7.875, -7.857, -10.703], [-3.988, -8.034, -10.668], [-8.081, -4.182, -10.784], [-5.925, -5.975, -10.479], [-9.974, -6.178, -10.111], [-9.741, -9.972, -9.996], [-6.064, -1.835, -9.979], [-1.998, -1.693, -9.814], [-6.04, -8.797, -8.729], [-6.002, -4.047, -8.694], [-2.023, -3.968, -8.615], [-9.981, -11.919, -8.45], [-9.975, -8.051, -8.443], [-5.999, -11.597, -8.337], [-4.097, -8.117, -7.206], [-7.891, -8.078, -7.144], [-8.007, -4.007, -7.177], [-4.035, -4.005, -7.162], [-12.0, -11.989, -7.051], [-8.001, -12.017, -7.007], [-7.998, -6.031, -5.727], [-8.025, -2.002, -5.702], [-4.04, -6.058, -5.753], [-4.013, -2.02, -5.674], [-8.04, -10.018, -5.632], [-3.996, -10.017, -5.643], [-6.02, -10.033, -4.257], [-6.02, -6.02, -4.257], [-10.033, -10.033, -4.257], [-2.007, -6.02, -4.257], [-2.007, -2.007, -4.257], [-6.02, -2.007, -4.257], [-6.02, -8.027, -2.838], [-6.02, -4.013, -2.838], [-10.033, -8.027, -2.838], [-2.007, -4.013, -2.838], [-2.007, 0.0, -2.838], [-6.02, 0.0, -2.838], [-4.013, -12.04, -1.419], [-4.013, -8.027, -1.419], [-8.027, -12.04, -1.419], [-8.027, -8.027, -1.419], [-8.027, -4.013, -1.419], [-4.013, -4.013, -1.419], [-4.013, -10.033, 0.0], [-4.013, -6.02, 0.0], [-8.027, -10.033, 0.0], [-8.027, -6.02, 0.0], [-8.027, -2.007, 0.0], [-4.013, -2.007, 0.0], [-6.02, -2.007, 1.419], [-10.033, -10.033, 1.419], [-2.007, -2.007, 1.419], [-6.02, -10.033, 1.419], [-6.02, -6.02, 1.419], [-2.007, -6.02, 1.419], [-6.02, 0.0, 2.838], [-10.033, -8.027, 2.838], [-2.007, 0.0, 2.838], [-6.02, -8.027, 2.838], [-6.02, -4.013, 2.838], [-2.007, -4.013, 2.838], [-4.013, -4.013, 4.257], [-8.027, -12.04, 4.257], [-8.027, -4.013, 4.257], [-4.013, -12.04, 4.257], [-4.013, -8.027, 4.257], [-8.027, -8.027, 4.257], [-3.948, -2.01, 5.686], [-8.05, -10.032, 5.682], [-8.074, -2.018, 5.708], [-4.032, -10.034, 5.682], [-3.953, -6.017, 5.674], [-8.069, -6.008, 5.699], [-5.993, -5.957, 7.06], [-5.994, -2.055, 7.066], [-6.045, -9.947, 7.109], [-2.014, -5.744, 7.169], [-10.057, -10.129, 7.116], [-2.011, -2.29, 7.199], [-10.074, -8.029, 8.366], [-2.047, 0.003, 8.378], [-6.034, -7.919, 8.551], [-6.035, -0.1, 8.578], [-5.889, -4.005, 8.621], [-2.001, -5.744, 9.861], [-1.987, -2.251, 9.909], [-7.987, -4.003, 10.012], [-8.083, -7.88, 10.099], [-0.056, -0.119, 10.134], [-4.019, -7.971, 10.139], [-4.019, -0.037, 10.164], [-10.014, -9.891, 10.504], [-6.018, -10.139, 10.466], [-4.033, -3.994, 10.445], [-6.093, -2.016, 10.832], [-6.089, -5.976, 10.795], [-3.542, -1.738, 12.14], [-3.555, -6.263, 12.093], [-11.388, -11.181, 12.368], [-7.39, -8.862, 12.332], [-7.419, -3.98, 12.441], [-8.735, -6.493, 12.792], [-0.704, -1.488, 12.872], [-8.552, -11.34, 12.953], [-4.553, -8.708, 12.927], [-4.748, -4.002, 13.119], [-6.113, -6.411, 13.809], [-6.084, -1.591, 13.894], [-9.964, -8.876, 13.865], [-5.931, -11.146, 13.968], [-2.016, -3.989, 13.897], [-3.286, -1.595, 14.877], [-11.267, -11.203, 14.97], [-7.265, -8.853, 14.932], [-3.277, -6.38, 14.816], [-7.372, -3.966, 15.014], [-8.564, -11.323, 15.844], [-4.592, -8.723, 15.79], [-8.658, -6.448, 15.596], [-4.624, -3.956, 15.875], [-0.584, -1.501, 15.733], [-1.96, -3.946, 16.686], [-5.95, -1.567, 16.809], [-5.918, -11.252, 16.781], [-9.944, -8.837, 16.662], [-5.948, -6.392, 16.651], [-3.262, -1.554, 17.812], [-11.252, -11.232, 17.906], [-7.232, -8.822, 17.792], [-3.285, -6.423, 17.635], [-7.308, -3.972, 17.835], [-8.608, -6.388, 18.467], [-4.65, -3.964, 18.604], [-0.54, -1.573, 18.737], [-8.583, -11.248, 18.687], [-4.597, -8.834, 18.606]]}, "structure_relaxed_in_r2scan": {"lattice_angstrom": [[-8.027, 0.0, 0.0], [-4.013, -12.04, 0.0], [0.204, -1.777, 34.706]], "species": ["Pd", "Pd", "Pd", "Pd", "Pd", "Sc", "Sc", "Sc", "Sc", "Sc", "Pd", "Ge", "Pd", "Pd", "Ge", "Ge", "Ge", "Pd", "Pd", "Sc", "Ge", "Ge", "Sc", "Sc", "Sc", "Sc", "Sc", "Ge", "Ge", "Ge", "Ge", "Ge", "Ge", "Ge", "Ge", "Ge", "Ge", "Ge", "Ge", "Ge", "Ge", "Ge", "Ge", "Ge", "Ge", "Ge", "Ge", "Ge", "Ge", "Ge", "Ge", "Ge", "Ge", "Ge", "Ge", "Ge", "Ge", "Ge", "Ge", "Ge", "Ge", "Ge", "Ge", "Ge", "Ge", "Ge", "Ge", "Ge", "Ge", "Ge", "Ge", "Ge", "Ge", "Ge", "Ge", "Ge", "Ge", "Ge", "Ge", "Ge", "Ge", "Ge", "Ge", "Ge", "Ge", "Ge", "Ge", "Ge", "Ge", "Ge", "Ge", "Ge", "Ge", "Ge", "Ge", "Ge", "Ge", "Ge", "Ge", "Ge", "Ge", "Ge", "Ge", "Ge", "Ge", "Ge", "Ge", "Ge", "Ge", "Sc", "Sc", "Ge", "Ge", "Ge", "Ge", "Ge", "Sc", "Sc", "Ge", "Sc", "Sc", "Pd", "Pd", "Pd", "Pd", "Pd", "Sc", "Sc", "Sc", "Sc", "Sc", "Pd", "Pd", "Pd", "Pd", "Pd", "Sc", "Sc", "Sc", "Sc", "Sc", "Pd", "Pd", "Pd", "Pd", "Pd", "Sc", "Sc", "Sc", "Sc", "Sc", "Pd", "Pd", "Pd", "Pd", "Pd", "Sc", "Sc", "Sc", "Sc", "Sc"], "cartesian_positions_angstrom": [[-10.136, -6.929, -15.433], [-2.131, -2.236, -15.416], [-6.066, -4.703, -15.302], [-6.197, -9.716, -15.075], [-6.133, 0.175, -14.89], [-7.466, -7.121, -14.219], [-3.451, -4.685, -14.252], [-3.282, -9.158, -14.002], [-7.632, -2.193, -14.017], [-3.361, -0.061, -14.017], [-4.954, -2.441, -13.458], [-8.774, -4.87, -13.362], [-4.657, -11.42, -13.112], [-4.844, -6.756, -13.065], [-8.502, -9.512, -13.197], [-6.155, -4.598, -12.743], [-5.794, -9.086, -12.635], [-9.968, -7.105, -12.614], [-2.138, -2.913, -12.627], [-10.022, -11.662, -12.045], [-8.303, -1.311, -11.429], [-3.9, -1.399, -11.42], [-3.735, -4.416, -10.987], [-6.668, -10.961, -10.882], [-7.812, -7.875, -10.784], [-3.993, -8.051, -10.68], [-8.119, -4.209, -10.752], [-5.916, -5.954, -10.412], [-9.959, -6.267, -10.18], [-9.647, -10.021, -9.957], [-6.082, -1.788, -10.019], [-2.036, -1.594, -9.706], [-6.055, -8.842, -8.688], [-6.011, -3.982, -8.697], [-2.05, -3.876, -8.623], [-9.993, -11.93, -8.43], [-9.963, -8.09, -8.474], [-6.031, -11.517, -8.272], [-4.096, -8.114, -7.204], [-7.903, -8.073, -7.127], [-8.028, -3.99, -7.177], [-4.045, -3.983, -7.151], [-12.016, -11.988, -7.04], [-8.026, -12.016, -6.979], [-8.002, -6.02, -5.73], [-8.03, -1.994, -5.697], [-4.036, -6.052, -5.758], [-4.012, -2.01, -5.658], [-8.047, -10.014, -5.621], [-3.993, -10.014, -5.638], [-6.02, -10.033, -4.257], [-6.02, -6.02, -4.257], [-10.033, -10.033, -4.257], [-2.007, -6.02, -4.257], [-2.007, -2.007, -4.257], [-6.02, -2.007, -4.257], [-6.02, -8.027, -2.838], [-6.02, -4.013, -2.838], [-10.033, -8.027, -2.838], [-2.007, -4.013, -2.838], [-2.007, 0.0, -2.838], [-6.02, 0.0, -2.838], [-4.013, -12.04, -1.419], [-4.013, -8.027, -1.419], [-8.027, -12.04, -1.419], [-8.027, -8.027, -1.419], [-8.027, -4.013, -1.419], [-4.013, -4.013, -1.419], [-4.013, -10.033, 0.0], [-4.013, -6.02, 0.0], [-8.027, -10.033, 0.0], [-8.027, -6.02, 0.0], [-8.027, -2.007, 0.0], [-4.013, -2.007, 0.0], [-6.02, -2.007, 1.419], [-10.033, -10.033, 1.419], [-2.007, -2.007, 1.419], [-6.02, -10.033, 1.419], [-6.02, -6.02, 1.419], [-2.007, -6.02, 1.419], [-6.02, 0.0, 2.838], [-10.033, -8.027, 2.838], [-2.007, 0.0, 2.838], [-6.02, -8.027, 2.838], [-6.02, -4.013, 2.838], [-2.007, -4.013, 2.838], [-4.013, -4.013, 4.257], [-8.027, -12.04, 4.257], [-8.027, -4.013, 4.257], [-4.013, -12.04, 4.257], [-4.013, -8.027, 4.257], [-8.027, -8.027, 4.257], [-3.949, -1.998, 5.683], [-8.05, -10.033, 5.684], [-8.08, -2.01, 5.705], [-4.034, -10.033, 5.683], [-3.954, -6.028, 5.673], [-8.077, -6.016, 5.699], [-5.997, -5.954, 7.045], [-5.998, -2.062, 7.049], [-6.048, -9.934, 7.105], [-2.021, -5.793, 7.17], [-10.061, -10.137, 7.11], [-2.017, -2.234, 7.192], [-10.083, -8.048, 8.379], [-2.066, 0.03, 8.393], [-6.039, -7.898, 8.554], [-6.038, -0.121, 8.57], [-5.846, -4.006, 8.59], [-1.973, -5.743, 9.885], [-1.957, -2.253, 9.921], [-7.976, -4.004, 9.927], [-8.09, -7.868, 10.144], [-0.057, -0.125, 10.184], [-4.011, -7.958, 10.157], [-4.019, -0.041, 10.177], [-10.0, -9.931, 10.48], [-5.975, -10.103, 10.454], [-4.028, -3.997, 10.42], [-6.118, -2.046, 10.829], [-6.12, -5.95, 10.807], [-3.544, -1.774, 12.118], [-3.557, -6.233, 12.091], [-11.356, -11.155, 12.383], [-7.362, -8.885, 12.344], [-7.508, -3.983, 12.41], [-8.754, -6.516, 12.829], [-0.723, -1.462, 12.884], [-8.524, -11.371, 12.96], [-4.534, -8.679, 12.949], [-4.774, -3.999, 13.131], [-6.125, -6.396, 13.786], [-6.097, -1.61, 13.869], [-9.935, -8.907, 13.877], [-5.9, -11.13, 13.969], [-2.016, -3.98, 13.895], [-3.284, -1.603, 14.896], [-11.261, -11.203, 14.977], [-7.247, -8.856, 14.94], [-3.278, -6.361, 14.836], [-7.375, -3.982, 14.998], [-8.557, -11.319, 15.797], [-4.587, -8.711, 15.781], [-8.649, -6.485, 15.597], [-4.635, -3.959, 15.883], [-0.605, -1.492, 15.679], [-1.944, -3.944, 16.679], [-5.957, -1.582, 16.775], [-5.905, -11.242, 16.799], [-9.953, -8.838, 16.647], [-5.925, -6.37, 16.662], [-3.243, -1.579, 17.817], [-11.246, -11.233, 17.889], [-7.215, -8.772, 17.743], [-3.257, -6.401, 17.656], [-7.274, -3.948, 17.807], [-8.593, -6.385, 18.466], [-4.64, -3.952, 18.617], [-0.514, -1.562, 18.722], [-8.585, -11.266, 18.606], [-4.574, -8.836, 18.595]]}}, {"contact_face": "(100)", "contact_strains_percent": [-3.6, -3.6], "area_angstrom2": 80.5, "formula": "Ge78Pd32Sc40", "electron_barrier_eV": 0.16, "hole_barrier_eV": 0.5, "interface_energy_J_per_m2": 0.19, "depth_of_the_deepest_atom_whose_bonding_differs_from_the_bulks_angstrom": 4.3, "k_mesh": [4, 4, 1], "largest_force_eV_per_angstrom": 0.062, "relaxation_settled": true, "thickest_mixed_layer_angstrom": 3.9, "contact_atoms": 72, "contact_atoms_over_3.6_angstrom_from_the_semiconductors": 36, "structure_from_the_learned_potential": {"lattice_angstrom": [[4.013, 8.027, 0.0], [-8.027, 4.013, 0.0], [3.307, 1.242, 37.341]], "species": ["Pd", "Pd", "Pd", "Pd", "Pd", "Pd", "Pd", "Pd", "Ge", "Ge", "Sc", "Sc", "Sc", "Ge", "Sc", "Ge", "Sc", "Ge", "Sc", "Ge", "Ge", "Ge", "Ge", "Ge", "Ge", "Ge", "Ge", "Ge", "Ge", "Ge", "Ge", "Ge", "Ge", "Ge", "Ge", "Ge", "Ge", "Ge", "Ge", "Ge", "Ge", "Ge", "Ge", "Ge", "Ge", "Ge", "Ge", "Ge", "Ge", "Ge", "Ge", "Ge", "Ge", "Ge", "Ge", "Ge", "Ge", "Ge", "Ge", "Ge", "Ge", "Ge", "Ge", "Ge", "Ge", "Ge", "Ge", "Ge", "Ge", "Ge", "Ge", "Ge", "Ge", "Ge", "Ge", "Ge", "Ge", "Ge", "Ge", "Ge", "Ge", "Ge", "Ge", "Ge", "Sc", "Sc", "Sc", "Ge", "Ge", "Ge", "Ge", "Sc", "Ge", "Ge", "Sc", "Sc", "Sc", "Sc", "Sc", "Sc", "Ge", "Ge", "Pd", "Pd", "Pd", "Pd", "Pd", "Pd", "Pd", "Pd", "Sc", "Sc", "Sc", "Sc", "Sc", "Sc", "Sc", "Sc", "Pd", "Pd", "Pd", "Pd", "Pd", "Pd", "Pd", "Pd", "Sc", "Sc", "Sc", "Sc", "Sc", "Sc", "Sc", "Sc", "Pd", "Pd", "Pd", "Pd", "Pd", "Pd", "Pd", "Pd", "Sc", "Sc", "Sc", "Sc", "Sc", "Sc", "Sc", "Sc"], "cartesian_positions_angstrom": [[-1.24, 4.164, -13.003], [0.988, 8.223, -12.929], [0.082, 1.499, -12.938], [-2.005, 7.453, -12.813], [-2.899, 10.501, -12.739], [-4.908, 6.528, -12.636], [2.404, 5.588, -12.519], [-4.119, 3.374, -12.393], [0.019, 5.949, -11.873], [-2.016, 2.131, -11.58], [-2.791, 5.441, -11.013], [-3.772, 8.522, -10.782], [3.921, 8.066, -10.632], [-1.697, 10.466, -10.448], [-0.247, 8.146, -10.436], [-5.644, 6.121, -10.212], [0.07, 3.633, -10.435], [2.003, 6.054, -9.977], [-3.194, 2.6, -9.216], [-5.865, 4.189, -8.662], [-2.145, 7.315, -8.625], [1.951, 8.174, -8.548], [-5.946, 8.029, -8.499], [-1.901, 4.817, -8.451], [-0.108, 7.978, -7.195], [-7.973, 4.007, -7.216], [0.029, 4.053, -7.099], [-3.956, 8.01, -7.096], [-3.954, 4.094, -7.036], [-0.013, 10.008, -5.72], [-4.034, 6.063, -5.621], [-3.988, 10.054, -5.714], [-0.009, 1.985, -5.724], [0.026, 6.042, -5.666], [2.007, 6.02, -4.257], [-2.007, 2.007, -4.257], [-2.007, 6.02, -4.257], [-2.007, 10.033, -4.257], [-6.02, 6.02, -4.257], [2.007, 8.027, -2.838], [-2.007, 4.013, -2.838], [-2.007, 8.027, -2.838], [-6.02, 4.013, -2.838], [-6.02, 8.027, -2.838], [-4.013, 8.027, -1.419], [0.0, 0.0, -1.419], [0.0, 4.013, -1.419], [0.0, 8.027, -1.419], [-4.013, 4.013, -1.419], [-4.013, 10.033, 0.0], [0.0, 2.007, 0.0], [0.0, 6.02, 0.0], [0.0, 10.033, 0.0], [-4.013, 6.02, 0.0], [-2.007, 6.02, 1.419], [-2.007, 10.033, 1.419], [-6.02, 6.02, 1.419], [2.007, 6.02, 1.419], [-2.007, 2.007, 1.419], [-2.007, 8.027, 2.838], [-6.02, 4.013, 2.838], [-6.02, 8.027, 2.838], [2.007, 8.027, 2.838], [-2.007, 4.013, 2.838], [0.0, 4.013, 4.257], [0.0, 8.027, 4.257], [-4.013, 4.013, 4.257], [-4.013, 8.027, 4.257], [0.0, 0.0, 4.257], [-0.079, 6.012, 5.69], [0.077, 10.04, 5.706], [-3.998, 6.016, 5.643], [-4.0, 10.029, 5.702], [-0.034, 2.017, 5.714], [-5.979, 6.058, 7.032], [1.945, 6.025, 7.07], [-1.927, 10.014, 7.12], [-1.994, 2.149, 7.248], [-2.092, 5.906, 7.184], [1.676, 3.986, 8.56], [-2.118, 7.967, 8.54], [-5.865, 4.1, 8.508], [2.154, 8.118, 8.594], [-2.021, 4.024, 8.957], [-4.032, 9.95, 9.07], [-0.037, 6.078, 9.218], [-4.25, 6.708, 9.749], [0.305, 0.728, 10.005], [-4.186, 3.919, 10.326], [0.753, 8.405, 10.6], [2.182, 5.076, 10.895], [-0.096, 3.256, 10.935], [-1.702, 7.489, 11.082], [-2.74, 10.814, 11.333], [-2.617, 5.246, 12.342], [-0.411, 9.889, 12.407], [-5.736, 5.035, 12.536], [3.03, 7.964, 12.422], [0.415, 6.375, 12.543], [-3.705, 8.616, 12.571], [-1.811, 2.644, 13.055], [1.577, 3.662, 13.056], [-2.773, 10.876, 14.029], [-1.589, 7.523, 14.09], [-0.61, 4.591, 14.316], [0.226, 1.644, 14.336], [-4.473, 6.647, 14.405], [2.422, 5.779, 14.398], [-3.825, 3.742, 14.423], [1.246, 8.578, 14.454], [-5.738, 4.662, 16.036], [-0.782, 9.674, 15.877], [-1.717, 2.648, 16.059], [3.392, 7.684, 16.011], [-3.601, 8.718, 15.986], [-2.594, 5.672, 16.003], [0.308, 6.654, 16.055], [1.373, 3.658, 16.018], [-4.643, 6.691, 17.651], [-3.713, 3.656, 17.659], [-0.65, 4.631, 17.778], [0.324, 1.685, 17.775], [-2.662, 10.678, 17.828], [-1.677, 7.7, 17.79], [1.285, 8.692, 17.668], [2.367, 5.64, 17.688], [-5.648, 4.699, 19.485], [-0.64, 9.699, 19.442], [-1.697, 2.65, 19.483], [3.309, 7.666, 19.388], [-3.7, 8.667, 19.501], [-2.689, 5.67, 19.451], [0.35, 6.677, 19.479], [1.372, 3.65, 19.424], [-4.591, 6.697, 21.291], [-3.629, 3.695, 21.253], [-0.694, 4.662, 21.094], [0.309, 1.6, 21.122], [-2.662, 10.686, 21.082], [-1.691, 7.706, 21.182], [1.302, 8.707, 21.228], [2.306, 5.605, 21.223], [-5.64, 4.619, 22.929], [-0.663, 9.702, 22.943], [-1.659, 2.696, 23.0], [3.31, 7.637, 22.693], [-3.599, 8.815, 23.074], [-2.604, 5.699, 22.995], [0.242, 6.652, 22.901], [1.269, 3.542, 22.766]]}, "structure_relaxed_in_r2scan": {"lattice_angstrom": [[4.013, 8.027, 0.0], [-8.027, 4.013, 0.0], [3.376, 1.271, 37.388]], "species": ["Pd", "Pd", "Pd", "Pd", "Pd", "Pd", "Pd", "Pd", "Ge", "Ge", "Sc", "Sc", "Sc", "Ge", "Sc", "Ge", "Sc", "Ge", "Sc", "Ge", "Ge", "Ge", "Ge", "Ge", "Ge", "Ge", "Ge", "Ge", "Ge", "Ge", "Ge", "Ge", "Ge", "Ge", "Ge", "Ge", "Ge", "Ge", "Ge", "Ge", "Ge", "Ge", "Ge", "Ge", "Ge", "Ge", "Ge", "Ge", "Ge", "Ge", "Ge", "Ge", "Ge", "Ge", "Ge", "Ge", "Ge", "Ge", "Ge", "Ge", "Ge", "Ge", "Ge", "Ge", "Ge", "Ge", "Ge", "Ge", "Ge", "Ge", "Ge", "Ge", "Ge", "Ge", "Ge", "Ge", "Ge", "Ge", "Ge", "Ge", "Ge", "Ge", "Ge", "Ge", "Sc", "Sc", "Sc", "Ge", "Ge", "Ge", "Ge", "Sc", "Ge", "Ge", "Sc", "Sc", "Sc", "Sc", "Sc", "Sc", "Ge", "Ge", "Pd", "Pd", "Pd", "Pd", "Pd", "Pd", "Pd", "Pd", "Sc", "Sc", "Sc", "Sc", "Sc", "Sc", "Sc", "Sc", "Pd", "Pd", "Pd", "Pd", "Pd", "Pd", "Pd", "Pd", "Sc", "Sc", "Sc", "Sc", "Sc", "Sc", "Sc", "Sc", "Pd", "Pd", "Pd", "Pd", "Pd", "Pd", "Pd", "Pd", "Sc", "Sc", "Sc", "Sc", "Sc", "Sc", "Sc", "Sc"], "cartesian_positions_angstrom": [[-1.237, 4.145, -13.051], [0.939, 8.262, -12.94], [0.008, 1.479, -12.988], [-2.05, 7.465, -12.816], [-2.949, 10.511, -12.706], [-5.038, 6.475, -12.624], [2.336, 5.657, -12.448], [-4.128, 3.251, -12.458], [-0.09, 5.974, -11.917], [-1.994, 2.162, -11.525], [-2.844, 5.352, -11.098], [-3.743, 8.532, -10.83], [3.898, 8.088, -10.657], [-1.622, 10.418, -10.484], [-0.128, 8.052, -10.36], [-5.659, 6.147, -10.176], [0.076, 3.71, -10.402], [2.081, 6.072, -9.894], [-3.166, 2.58, -9.174], [-5.854, 4.147, -8.718], [-2.166, 7.316, -8.632], [2.014, 8.208, -8.465], [-5.942, 8.045, -8.473], [-1.936, 4.86, -8.461], [-0.105, 7.992, -7.185], [-7.921, 4.012, -7.176], [-0.005, 4.054, -7.109], [-3.952, 8.011, -7.068], [-3.971, 4.098, -7.031], [-0.008, 10.013, -5.706], [-4.033, 6.058, -5.616], [-3.984, 10.055, -5.698], [-0.011, 1.998, -5.714], [0.016, 6.046, -5.672], [2.007, 6.02, -4.257], [-2.007, 2.007, -4.257], [-2.007, 6.02, -4.257], [-2.007, 10.033, -4.257], [-6.02, 6.02, -4.257], [2.007, 8.027, -2.838], [-2.007, 4.013, -2.838], [-2.007, 8.027, -2.838], [-6.02, 4.013, -2.838], [-6.02, 8.027, -2.838], [-4.013, 8.027, -1.419], [0.0, 0.0, -1.419], [0.0, 4.013, -1.419], [0.0, 8.027, -1.419], [-4.013, 4.013, -1.419], [-4.013, 10.033, 0.0], [0.0, 2.007, 0.0], [0.0, 6.02, 0.0], [0.0, 10.033, 0.0], [-4.013, 6.02, 0.0], [-2.007, 6.02, 1.419], [-2.007, 10.033, 1.419], [-6.02, 6.02, 1.419], [2.007, 6.02, 1.419], [-2.007, 2.007, 1.419], [-2.007, 8.027, 2.838], [-6.02, 4.013, 2.838], [-6.02, 8.027, 2.838], [2.007, 8.027, 2.838], [-2.007, 4.013, 2.838], [0.0, 4.013, 4.257], [0.0, 8.027, 4.257], [-4.013, 4.013, 4.257], [-4.013, 8.027, 4.257], [0.0, 0.0, 4.257], [-0.072, 6.014, 5.66], [0.076, 10.034, 5.719], [-4.004, 6.014, 5.622], [-3.993, 10.032, 5.693], [-0.037, 2.01, 5.697], [-5.989, 6.067, 7.003], [1.933, 5.998, 7.055], [-1.941, 9.993, 7.134], [-1.978, 2.118, 7.25], [-2.089, 5.866, 7.14], [1.664, 3.964, 8.556], [-2.32, 7.892, 8.481], [-5.829, 4.095, 8.482], [2.226, 8.121, 8.649], [-1.992, 4.026, 8.913], [-4.079, 9.983, 9.074], [-0.002, 6.07, 9.189], [-4.429, 6.754, 9.937], [0.486, 0.848, 10.04], [-4.14, 3.861, 10.297], [0.685, 8.42, 10.525], [2.17, 5.276, 10.99], [-0.058, 3.334, 10.936], [-1.745, 7.487, 10.906], [-2.757, 10.822, 11.3], [-2.632, 5.28, 12.328], [-0.428, 9.909, 12.39], [-5.725, 4.977, 12.553], [2.985, 8.008, 12.296], [0.296, 6.486, 12.557], [-3.628, 8.633, 12.557], [-1.8, 2.675, 12.97], [1.676, 3.647, 12.951], [-2.812, 10.869, 13.985], [-1.599, 7.63, 14.202], [-0.541, 4.553, 14.237], [0.234, 1.657, 14.257], [-4.435, 6.631, 14.329], [2.386, 5.78, 14.256], [-3.754, 3.698, 14.434], [1.253, 8.686, 14.428], [-5.727, 4.668, 16.015], [-0.766, 9.707, 15.943], [-1.664, 2.658, 16.06], [3.395, 7.698, 15.973], [-3.62, 8.738, 15.979], [-2.571, 5.661, 15.988], [0.343, 6.662, 16.01], [1.39, 3.658, 15.974], [-4.631, 6.693, 17.584], [-3.682, 3.672, 17.638], [-0.617, 4.642, 17.766], [0.34, 1.678, 17.799], [-2.666, 10.694, 17.853], [-1.66, 7.691, 17.76], [1.309, 8.694, 17.643], [2.367, 5.656, 17.666], [-5.629, 4.709, 19.47], [-0.635, 9.701, 19.452], [-1.698, 2.658, 19.466], [3.308, 7.669, 19.408], [-3.699, 8.666, 19.49], [-2.692, 5.685, 19.455], [0.363, 6.682, 19.461], [1.399, 3.656, 19.424], [-4.593, 6.71, 21.322], [-3.63, 3.698, 21.242], [-0.685, 4.667, 21.096], [0.331, 1.625, 21.109], [-2.645, 10.695, 21.074], [-1.675, 7.707, 21.139], [1.301, 8.712, 21.246], [2.318, 5.605, 21.261], [-5.626, 4.637, 22.94], [-0.685, 9.713, 23.016], [-1.674, 2.684, 22.952], [3.345, 7.66, 22.7], [-3.577, 8.797, 23.036], [-2.578, 5.703, 23.006], [0.267, 6.688, 22.91], [1.258, 3.56, 22.782]]}}, {"contact_face": "(110)", "contact_strains_percent": [5.5, -0.5], "area_angstrom2": 96.6, "formula": "Ge104Pd33Sc37", "electron_barrier_eV": 0.3, "hole_barrier_eV": 0.35, "interface_energy_J_per_m2": 0.28, "rough_electron_barriers_at_the_semiconductors_upper_and_lower_faces_from_the_field_in_its_middle_eV": [0.23, 0.38], "depth_of_the_deepest_atom_whose_bonding_differs_from_the_bulks_angstrom": 4.3, "k_mesh": [6, 2, 1], "largest_force_eV_per_angstrom": 0.073, "relaxation_settled": true, "thickest_mixed_layer_angstrom": 2.6, "contact_atoms": 70, "contact_atoms_over_3.6_angstrom_from_the_semiconductors": 33, "structure_from_the_learned_potential": {"lattice_angstrom": [[4.013, 4.013, 0.0], [-12.04, 12.04, 0.0], [2.425, -3.669, 37.649]], "species": ["Pd", "Sc", "Pd", "Sc", "Sc", "Sc", "Sc", "Pd", "Pd", "Pd", "Sc", "Pd", "Ge", "Pd", "Pd", "Ge", "Sc", "Pd", "Sc", "Sc", "Sc", "Pd", "Sc", "Pd", "Sc", "Ge", "Ge", "Ge", "Ge", "Ge", "Ge", "Ge", "Ge", "Ge", "Ge", "Ge", "Ge", "Ge", "Ge", "Ge", "Ge", "Ge", "Ge", "Ge", "Ge", "Ge", "Ge", "Ge", "Ge", "Ge", "Ge", "Ge", "Ge", "Ge", "Ge", "Ge", "Ge", "Ge", "Ge", "Ge", "Ge", "Ge", "Ge", "Ge", "Ge", "Ge", "Ge", "Ge", "Ge", "Ge", "Ge", "Ge", "Ge", "Ge", "Ge", "Ge", "Ge", "Ge", "Ge", "Ge", "Ge", "Ge", "Ge", "Ge", "Ge", "Ge", "Ge", "Ge", "Ge", "Ge", "Ge", "Ge", "Ge", "Ge", "Ge", "Ge", "Ge", "Ge", "Ge", "Ge", "Ge", "Ge", "Ge", "Ge", "Ge", "Ge", "Ge", "Ge", "Ge", "Ge", "Ge", "Ge", "Ge", "Ge", "Ge", "Ge", "Ge", "Ge", "Ge", "Ge", "Sc", "Sc", "Ge", "Ge", "Ge", "Ge", "Sc", "Ge", "Sc", "Pd", "Pd", "Sc", "Sc", "Ge", "Sc", "Pd", "Pd", "Ge", "Sc", "Pd", "Sc", "Sc", "Pd", "Sc", "Pd", "Pd", "Sc", "Sc", "Pd", "Pd", "Sc", "Pd", "Sc", "Pd", "Sc", "Pd", "Sc", "Pd", "Sc", "Pd", "Sc", "Pd", "Sc", "Pd", "Sc", "Pd", "Sc", "Pd", "Sc", "Pd", "Sc", "Pd", "Sc", "Pd"], "cartesian_positions_angstrom": [[-8.111, 11.692, -17.514], [-9.145, 14.611, -17.384], [-4.403, 11.016, -17.432], [-6.612, 9.043, -17.466], [-3.222, 8.464, -17.28], [-3.822, 3.938, -17.079], [-0.351, 3.301, -16.988], [-5.328, 6.456, -17.116], [1.702, 5.405, -16.954], [-1.929, 5.966, -16.988], [-9.985, 9.603, -16.987], [-11.244, 12.728, -16.935], [-6.308, 11.074, -15.722], [-5.014, 8.751, -15.229], [1.651, 2.988, -15.063], [-7.651, 14.858, -15.046], [-9.139, 12.342, -15.031], [-2.079, 3.777, -14.854], [-0.152, 5.83, -14.8], [-3.753, 6.2, -14.784], [-3.184, 11.005, -14.915], [-1.982, 8.4, -14.815], [-0.708, 1.323, -14.456], [-6.361, 12.898, -14.065], [-6.283, 10.108, -13.126], [-4.045, 4.013, -13.119], [0.124, 3.797, -13.134], [-3.858, 8.308, -13.027], [-4.29, 12.243, -12.741], [-11.025, 11.798, -12.709], [-8.33, 12.021, -12.472], [0.021, 5.936, -11.654], [-3.966, 6.103, -11.643], [0.075, 1.921, -11.527], [-3.986, 10.158, -11.362], [-7.935, 14.051, -11.214], [-8.13, 10.01, -11.029], [-1.975, 6.0, -10.16], [2.018, 6.004, -10.137], [-5.916, 6.047, -10.058], [1.992, 2.111, -9.953], [-5.969, 10.007, -9.84], [-6.086, 14.017, -9.644], [-2.014, 4.012, -8.679], [-1.966, 7.996, -8.67], [1.96, 4.105, -8.551], [-5.966, 7.965, -8.505], [-10.05, 12.141, -8.461], [-6.008, 11.973, -8.361], [-3.998, 4.007, -7.192], [-0.054, 4.049, -7.154], [-3.936, 7.998, -7.14], [3.966, 4.071, -7.096], [-7.967, 7.988, -7.048], [-8.053, 12.046, -7.025], [-8.029, 10.016, -5.654], [-8.028, 14.089, -5.669], [-4.001, 5.994, -5.709], [-3.997, 9.986, -5.671], [-0.01, 2.057, -5.685], [-0.008, 6.039, -5.707], [-2.007, 10.033, -4.257], [-6.02, 10.033, -4.257], [2.007, 6.02, -4.257], [-2.007, 6.02, -4.257], [-6.02, 14.047, -4.257], [2.007, 2.007, -4.257], [-6.02, 8.027, -2.838], [-6.02, 12.04, -2.838], [-2.007, 4.013, -2.838], [-2.007, 8.027, -2.838], [-10.033, 12.04, -2.838], [2.007, 4.013, -2.838], [0.0, 8.027, -1.419], [-4.013, 8.027, -1.419], [4.013, 4.013, -1.419], [0.0, 4.013, -1.419], [-4.013, 12.04, -1.419], [-8.027, 12.04, -1.419], [-4.013, 6.02, 0.0], [-4.013, 10.033, 0.0], [0.0, 2.007, 0.0], [0.0, 6.02, 0.0], [-8.027, 10.033, 0.0], [-8.027, 14.047, 0.0], [2.007, 6.02, 1.419], [-2.007, 6.02, 1.419], [-6.02, 14.047, 1.419], [2.007, 2.007, 1.419], [-2.007, 10.033, 1.419], [-6.02, 10.033, 1.419], [-2.007, 4.013, 2.838], [-2.007, 8.027, 2.838], [-10.033, 12.04, 2.838], [2.007, 4.013, 2.838], [-6.02, 8.027, 2.838], [-6.02, 12.04, 2.838], [4.013, 4.013, 4.257], [0.0, 4.013, 4.257], [-4.013, 12.04, 4.257], [-8.027, 12.04, 4.257], [0.0, 8.027, 4.257], [-4.013, 8.027, 4.257], [-0.008, 2.01, 5.695], [-0.038, 6.009, 5.64], [-7.988, 10.027, 5.649], [-8.036, 14.055, 5.684], [-3.991, 6.034, 5.745], [-3.927, 10.02, 5.712], [-5.98, 14.036, 7.043], [-5.973, 10.052, 7.054], [1.906, 6.056, 7.071], [-1.906, 6.001, 7.185], [2.01, 2.155, 7.17], [-1.974, 9.86, 7.306], [-10.07, 12.04, 8.419], [-5.95, 12.032, 8.491], [-5.994, 8.124, 8.575], [1.563, 4.185, 8.751], [-2.446, 3.874, 8.838], [-3.715, 6.468, 9.065], [-0.224, 2.024, 9.062], [-1.1, 7.904, 9.071], [-8.158, 15.03, 9.421], [-8.031, 12.066, 9.868], [-7.966, 8.194, 10.019], [-0.749, 5.028, 10.86], [-4.821, 8.478, 10.859], [-2.414, 10.007, 10.862], [-2.318, 7.293, 11.307], [-2.416, 2.795, 11.462], [-10.321, 12.104, 11.367], [-5.955, 10.999, 11.364], [-3.816, 5.113, 11.546], [2.473, 4.165, 11.462], [-8.648, 9.984, 11.51], [-7.931, 13.825, 11.67], [0.285, 2.423, 11.674], [-7.211, 8.412, 13.226], [0.624, 4.564, 13.396], [-3.987, 7.741, 13.405], [-0.466, 7.184, 13.463], [-2.283, 5.159, 13.572], [-6.341, 13.36, 13.747], [-11.753, 11.885, 13.797], [-8.546, 11.639, 13.692], [-9.86, 14.039, 13.811], [-1.259, 2.423, 13.911], [-1.914, 9.669, 13.581], [-5.248, 10.437, 13.834], [2.574, 4.126, 16.064], [0.628, 2.052, 16.127], [-10.125, 11.595, 16.014], [-8.148, 13.597, 16.026], [-0.648, 4.888, 15.847], [-2.903, 3.125, 15.88], [-3.496, 10.099, 15.772], [-5.63, 8.129, 15.77], [-4.166, 5.551, 15.776], [-2.134, 7.483, 15.769], [-6.95, 10.765, 15.876], [-8.831, 8.649, 15.916], [-9.8, 13.886, 18.412], [-11.786, 11.863, 18.311], [-6.514, 13.274, 18.226], [-8.564, 11.204, 18.242], [-1.183, 2.524, 18.171], [0.974, 4.377, 18.286], [-3.863, 7.809, 18.06], [-5.955, 5.8, 18.069], [-0.443, 7.139, 18.039], [-2.48, 5.232, 18.005], [-7.367, 8.384, 18.185], [-5.164, 10.273, 18.065]]}, "structure_relaxed_in_r2scan": {"lattice_angstrom": [[4.013, 4.013, 0.0], [-12.04, 12.04, 0.0], [2.419, -3.654, 37.609]], "species": ["Pd", "Sc", "Pd", "Sc", "Sc", "Sc", "Sc", "Pd", "Pd", "Pd", "Sc", "Pd", "Ge", "Pd", "Pd", "Ge", "Sc", "Pd", "Sc", "Sc", "Sc", "Pd", "Sc", "Pd", "Sc", "Ge", "Ge", "Ge", "Ge", "Ge", "Ge", "Ge", "Ge", "Ge", "Ge", "Ge", "Ge", "Ge", "Ge", "Ge", "Ge", "Ge", "Ge", "Ge", "Ge", "Ge", "Ge", "Ge", "Ge", "Ge", "Ge", "Ge", "Ge", "Ge", "Ge", "Ge", "Ge", "Ge", "Ge", "Ge", "Ge", "Ge", "Ge", "Ge", "Ge", "Ge", "Ge", "Ge", "Ge", "Ge", "Ge", "Ge", "Ge", "Ge", "Ge", "Ge", "Ge", "Ge", "Ge", "Ge", "Ge", "Ge", "Ge", "Ge", "Ge", "Ge", "Ge", "Ge", "Ge", "Ge", "Ge", "Ge", "Ge", "Ge", "Ge", "Ge", "Ge", "Ge", "Ge", "Ge", "Ge", "Ge", "Ge", "Ge", "Ge", "Ge", "Ge", "Ge", "Ge", "Ge", "Ge", "Ge", "Ge", "Ge", "Ge", "Ge", "Ge", "Ge", "Ge", "Ge", "Sc", "Sc", "Ge", "Ge", "Ge", "Ge", "Sc", "Ge", "Sc", "Pd", "Pd", "Sc", "Sc", "Ge", "Sc", "Pd", "Pd", "Ge", "Sc", "Pd", "Sc", "Sc", "Pd", "Sc", "Pd", "Pd", "Sc", "Sc", "Pd", "Pd", "Sc", "Pd", "Sc", "Pd", "Sc", "Pd", "Sc", "Pd", "Sc", "Pd", "Sc", "Pd", "Sc", "Pd", "Sc", "Pd", "Sc", "Pd", "Sc", "Pd", "Sc", "Pd", "Sc", "Pd"], "cartesian_positions_angstrom": [[-8.059, 11.656, -17.513], [-9.136, 14.606, -17.364], [-4.39, 10.948, -17.361], [-6.645, 9.003, -17.475], [-3.231, 8.438, -17.251], [-3.846, 3.924, -17.065], [-0.359, 3.343, -16.994], [-5.331, 6.454, -17.075], [1.683, 5.436, -16.92], [-1.904, 5.935, -16.975], [-9.981, 9.589, -16.983], [-11.277, 12.785, -16.888], [-6.294, 11.052, -15.71], [-5.03, 8.722, -15.209], [1.674, 3.006, -15.023], [-7.612, 14.876, -15.021], [-9.102, 12.345, -15.087], [-2.092, 3.782, -14.834], [-0.132, 5.826, -14.793], [-3.728, 6.169, -14.788], [-3.164, 10.98, -14.872], [-1.957, 8.39, -14.774], [-0.674, 1.362, -14.45], [-6.357, 12.875, -14.043], [-6.308, 10.1, -13.128], [-4.004, 4.011, -13.065], [0.102, 3.808, -13.115], [-3.846, 8.295, -13.015], [-4.311, 12.243, -12.719], [-10.992, 11.801, -12.706], [-8.377, 12.011, -12.476], [0.007, 5.941, -11.61], [-3.987, 6.098, -11.616], [0.072, 1.922, -11.522], [-3.979, 10.148, -11.355], [-7.94, 14.045, -11.233], [-8.147, 10.015, -11.026], [-1.991, 6.006, -10.126], [2.017, 6.009, -10.113], [-5.925, 6.044, -10.03], [1.995, 2.107, -9.954], [-5.977, 10.023, -9.848], [-6.102, 14.012, -9.649], [-2.015, 4.012, -8.652], [-1.973, 8.0, -8.64], [1.957, 4.097, -8.542], [-5.972, 7.981, -8.502], [-10.049, 12.134, -8.472], [-6.012, 11.979, -8.362], [-3.998, 4.007, -7.174], [-0.05, 4.047, -7.141], [-3.947, 8.005, -7.128], [3.972, 4.063, -7.1], [-7.974, 7.998, -7.049], [-8.058, 12.039, -7.031], [-8.031, 10.02, -5.654], [-8.026, 14.081, -5.674], [-4.003, 5.998, -5.704], [-3.998, 9.996, -5.67], [-0.011, 2.048, -5.684], [-0.009, 6.037, -5.7], [-2.007, 10.033, -4.257], [-6.02, 10.033, -4.257], [2.007, 6.02, -4.257], [-2.007, 6.02, -4.257], [-6.02, 14.047, -4.257], [2.007, 2.007, -4.257], [-6.02, 8.027, -2.838], [-6.02, 12.04, -2.838], [-2.007, 4.013, -2.838], [-2.007, 8.027, -2.838], [-10.033, 12.04, -2.838], [2.007, 4.013, -2.838], [0.0, 8.027, -1.419], [-4.013, 8.027, -1.419], [4.013, 4.013, -1.419], [0.0, 4.013, -1.419], [-4.013, 12.04, -1.419], [-8.027, 12.04, -1.419], [-4.013, 6.02, 0.0], [-4.013, 10.033, 0.0], [0.0, 2.007, 0.0], [0.0, 6.02, 0.0], [-8.027, 10.033, 0.0], [-8.027, 14.047, 0.0], [2.007, 6.02, 1.419], [-2.007, 6.02, 1.419], [-6.02, 14.047, 1.419], [2.007, 2.007, 1.419], [-2.007, 10.033, 1.419], [-6.02, 10.033, 1.419], [-2.007, 4.013, 2.838], [-2.007, 8.027, 2.838], [-10.033, 12.04, 2.838], [2.007, 4.013, 2.838], [-6.02, 8.027, 2.838], [-6.02, 12.04, 2.838], [4.013, 4.013, 4.257], [0.0, 4.013, 4.257], [-4.013, 12.04, 4.257], [-8.027, 12.04, 4.257], [0.0, 8.027, 4.257], [-4.013, 8.027, 4.257], [-0.013, 2.015, 5.693], [-0.043, 6.01, 5.627], [-7.982, 10.023, 5.646], [-8.02, 14.055, 5.674], [-4.004, 6.027, 5.745], [-3.935, 10.022, 5.704], [-5.979, 14.038, 7.045], [-5.972, 10.04, 7.057], [1.894, 6.095, 7.053], [-1.913, 6.027, 7.145], [2.02, 2.176, 7.15], [-1.985, 9.807, 7.303], [-10.061, 12.056, 8.423], [-5.961, 12.032, 8.487], [-6.009, 8.104, 8.583], [1.565, 4.207, 8.727], [-2.46, 3.934, 8.835], [-3.658, 6.547, 9.019], [-0.255, 2.064, 9.053], [-1.041, 7.937, 9.102], [-8.14, 15.109, 9.429], [-8.017, 12.05, 9.868], [-7.988, 8.205, 10.016], [-0.712, 5.049, 10.818], [-4.826, 8.51, 10.842], [-2.413, 10.02, 10.775], [-2.351, 7.346, 11.33], [-2.393, 2.819, 11.426], [-10.308, 12.087, 11.427], [-5.976, 11.013, 11.414], [-3.766, 5.154, 11.526], [2.491, 4.19, 11.503], [-8.648, 9.975, 11.524], [-7.919, 13.831, 11.648], [0.337, 2.433, 11.612], [-7.243, 8.391, 13.252], [0.614, 4.538, 13.377], [-4.01, 7.784, 13.436], [-0.441, 7.14, 13.464], [-2.297, 5.134, 13.559], [-6.354, 13.341, 13.752], [-11.743, 11.868, 13.809], [-8.534, 11.625, 13.715], [-9.862, 14.046, 13.837], [-1.242, 2.424, 13.855], [-1.811, 9.531, 13.47], [-5.333, 10.457, 13.872], [2.564, 4.184, 16.047], [0.619, 2.088, 16.114], [-10.14, 11.592, 16.029], [-8.159, 13.607, 16.024], [-0.658, 4.849, 15.845], [-2.865, 3.078, 15.874], [-3.467, 10.093, 15.722], [-5.618, 8.145, 15.788], [-4.18, 5.514, 15.77], [-2.149, 7.455, 15.716], [-6.978, 10.774, 15.906], [-8.831, 8.62, 15.917], [-9.787, 13.927, 18.366], [-11.791, 11.895, 18.314], [-6.534, 13.271, 18.235], [-8.551, 11.167, 18.257], [-1.167, 2.52, 18.186], [0.951, 4.397, 18.277], [-3.81, 7.791, 18.017], [-5.955, 5.851, 18.024], [-0.426, 7.092, 18.028], [-2.477, 5.196, 18.018], [-7.377, 8.389, 18.18], [-5.146, 10.231, 18.067]]}}, {"contact_face": "(110)", "contact_strains_percent": [5.5, -0.5], "area_angstrom2": 96.6, "formula": "Ge95Pd37Sc39", "electron_barrier_eV": 0.21, "hole_barrier_eV": 0.44, "interface_energy_J_per_m2": 0.26, "rough_electron_barriers_at_the_semiconductors_upper_and_lower_faces_from_the_field_in_its_middle_eV": [0.12, 0.31], "depth_of_the_deepest_atom_whose_bonding_differs_from_the_bulks_angstrom": 4.3, "k_mesh": [4, 2, 1], "largest_force_eV_per_angstrom": 0.077, "relaxation_settled": true, "thickest_mixed_layer_angstrom": 3.4, "contact_atoms": 76, "contact_atoms_over_3.6_angstrom_from_the_semiconductors": 36, "structure_from_the_learned_potential": {"lattice_angstrom": [[8.027, 0.0, 0.0], [0.0, 12.04, 0.0], [2.572, 4.36, 36.303]], "species": ["Sc", "Pd", "Sc", "Pd", "Pd", "Sc", "Pd", "Sc", "Pd", "Sc", "Sc", "Pd", "Sc", "Pd", "Pd", "Pd", "Pd", "Ge", "Pd", "Sc", "Sc", "Sc", "Sc", "Pd", "Pd", "Ge", "Ge", "Ge", "Ge", "Ge", "Sc", "Sc", "Ge", "Ge", "Ge", "Ge", "Ge", "Ge", "Ge", "Ge", "Ge", "Ge", "Ge", "Ge", "Ge", "Ge", "Ge", "Ge", "Ge", "Ge", "Ge", "Ge", "Ge", "Ge", "Ge", "Ge", "Ge", "Ge", "Ge", "Ge", "Ge", "Ge", "Ge", "Ge", "Ge", "Ge", "Ge", "Ge", "Ge", "Ge", "Ge", "Ge", "Ge", "Ge", "Ge", "Ge", "Ge", "Ge", "Ge", "Ge", "Ge", "Ge", "Ge", "Ge", "Ge", "Ge", "Ge", "Ge", "Ge", "Ge", "Ge", "Ge", "Ge", "Ge", "Ge", "Ge", "Ge", "Ge", "Ge", "Ge", "Ge", "Ge", "Ge", "Ge", "Ge", "Ge", "Ge", "Ge", "Ge", "Ge", "Ge", "Ge", "Ge", "Ge", "Sc", "Ge", "Sc", "Sc", "Ge", "Sc", "Ge", "Pd", "Ge", "Pd", "Sc", "Ge", "Pd", "Sc", "Sc", "Sc", "Pd", "Ge", "Pd", "Pd", "Ge", "Sc", "Pd", "Sc", "Pd", "Sc", "Sc", "Sc", "Sc", "Pd", "Pd", "Pd", "Pd", "Sc", "Pd", "Sc", "Pd", "Sc", "Pd", "Sc", "Pd", "Sc", "Pd", "Sc", "Pd", "Sc", "Pd", "Sc", "Pd", "Sc", "Pd", "Sc", "Pd", "Sc", "Pd", "Sc", "Pd"], "cartesian_positions_angstrom": [[5.096, 3.907, -14.416], [5.053, 6.903, -14.439], [2.522, 11.965, -14.303], [7.787, 11.11, -14.258], [7.882, 4.707, -14.285], [5.203, 9.883, -14.238], [2.622, 8.674, -14.244], [2.458, 5.845, -14.248], [5.131, 0.724, -14.18], [7.764, 1.891, -14.09], [7.706, 7.709, -14.102], [2.488, 2.869, -14.068], [1.214, 9.838, -12.275], [1.134, 0.702, -12.145], [3.909, 4.731, -12.159], [3.863, 11.012, -12.124], [6.614, 6.028, -12.109], [6.436, 3.542, -12.126], [1.363, 7.005, -12.07], [4.186, 7.811, -11.9], [6.593, 11.726, -11.779], [4.019, 1.908, -11.84], [1.207, 3.926, -11.721], [7.026, 8.693, -11.425], [7.026, 1.979, -10.35], [2.632, 5.982, -10.122], [5.268, 9.969, -10.044], [5.231, 5.818, -10.061], [1.723, 1.857, -9.996], [2.651, 10.142, -9.978], [7.91, 6.45, -9.673], [8.047, 9.988, -9.093], [6.072, 0.184, -8.843], [5.994, 3.736, -8.806], [5.842, 7.977, -8.548], [2.13, 8.022, -8.559], [1.96, 3.98, -8.623], [2.144, 0.04, -8.438], [7.934, 4.103, -7.227], [4.041, 3.939, -7.212], [8.003, 8.011, -7.078], [8.015, 12.045, -7.145], [4.19, 0.079, -7.128], [3.988, 7.999, -6.949], [4.024, 2.031, -5.669], [4.015, 5.922, -5.688], [4.033, 10.091, -5.69], [-0.008, 2.069, -5.741], [-0.01, 6.009, -5.67], [-0.007, 10.052, -5.68], [6.02, 10.033, -4.257], [6.02, 2.007, -4.257], [6.02, 6.02, -4.257], [2.007, 10.033, -4.257], [2.007, 2.007, -4.257], [2.007, 6.02, -4.257], [6.02, 12.04, -2.838], [6.02, 4.013, -2.838], [6.02, 8.027, -2.838], [2.007, 12.04, -2.838], [2.007, 4.013, -2.838], [2.007, 8.027, -2.838], [0.0, 8.027, -1.419], [0.0, 0.0, -1.419], [0.0, 4.013, -1.419], [4.013, 8.027, -1.419], [4.013, 0.0, -1.419], [4.013, 4.013, -1.419], [0.0, 10.033, 0.0], [0.0, 2.007, 0.0], [0.0, 6.02, 0.0], [4.013, 10.033, 0.0], [4.013, 2.007, 0.0], [4.013, 6.02, 0.0], [2.007, 6.02, 1.419], [2.007, 10.033, 1.419], [2.007, 2.007, 1.419], [6.02, 6.02, 1.419], [6.02, 10.033, 1.419], [6.02, 2.007, 1.419], [2.007, 8.027, 2.838], [2.007, 12.04, 2.838], [2.007, 4.013, 2.838], [6.02, 8.027, 2.838], [6.02, 12.04, 2.838], [6.02, 4.013, 2.838], [4.013, 4.013, 4.257], [4.013, 8.027, 4.257], [4.013, 0.0, 4.257], [8.027, 4.013, 4.257], [8.027, 8.027, 4.257], [8.027, 0.0, 4.257], [4.032, 6.03, 5.691], [3.903, 10.034, 5.685], [3.974, 1.998, 5.679], [8.076, 6.033, 5.674], [8.044, 10.023, 5.692], [8.038, 2.003, 5.698], [5.962, 9.998, 6.995], [6.075, 6.122, 7.092], [5.992, 1.94, 7.079], [2.035, 6.121, 7.12], [2.004, 1.976, 7.151], [1.958, 10.002, 7.241], [6.027, 4.057, 8.422], [2.073, 4.093, 8.463], [6.007, 11.891, 8.489], [1.861, 12.024, 8.683], [6.08, 8.137, 8.588], [2.151, 8.0, 8.717], [8.058, 3.859, 9.977], [0.099, 7.998, 10.078], [4.114, 4.156, 10.081], [3.947, 11.941, 10.089], [5.945, 1.859, 10.191], [4.163, 7.925, 10.265], [2.269, 2.201, 10.46], [6.21, 5.985, 10.566], [0.326, 0.269, 10.806], [6.35, 10.284, 10.807], [1.121, 9.891, 11.636], [3.673, 9.988, 11.619], [0.686, 4.948, 12.19], [5.162, 0.408, 12.484], [3.44, 5.552, 12.556], [4.829, 2.894, 12.703], [5.12, 7.75, 12.741], [7.642, 2.222, 12.791], [7.815, 7.592, 12.855], [2.47, 0.187, 12.901], [6.319, 4.918, 13.036], [2.402, 8.149, 13.063], [7.673, 11.313, 13.154], [2.259, 3.036, 13.106], [5.31, 10.195, 13.622], [1.088, 10.106, 15.064], [1.006, 1.126, 15.137], [0.903, 4.298, 15.085], [6.615, 8.832, 15.246], [6.35, 0.318, 15.217], [6.243, 6.127, 15.294], [3.666, 2.27, 15.262], [3.812, 8.188, 15.284], [3.646, 11.412, 15.316], [1.093, 7.205, 15.349], [6.336, 3.169, 15.389], [3.566, 5.162, 15.452], [7.759, 2.207, 17.46], [2.316, 3.172, 17.513], [7.806, 8.179, 17.552], [2.442, 9.294, 17.448], [5.02, 4.162, 17.652], [7.735, 5.194, 17.487], [2.35, 0.205, 17.5], [5.003, 1.29, 17.523], [5.09, 10.238, 17.419], [7.782, 11.165, 17.365], [2.381, 6.191, 17.54], [5.09, 7.226, 17.58], [6.407, 0.18, 19.673], [1.081, 1.174, 19.831], [6.428, 6.195, 19.795], [1.092, 7.12, 19.844], [3.683, 2.121, 19.936], [6.412, 3.047, 19.79], [1.09, 10.228, 19.742], [3.696, 11.241, 19.781], [3.74, 8.213, 19.8], [6.355, 9.32, 19.675], [1.044, 4.2, 19.79], [3.691, 5.351, 19.848]]}, "structure_relaxed_in_r2scan": {"lattice_angstrom": [[8.027, 0.0, 0.0], [0.0, 12.04, 0.0], [2.585, 4.42, 36.296]], "species": ["Sc", "Pd", "Sc", "Pd", "Pd", "Sc", "Pd", "Sc", "Pd", "Sc", "Sc", "Pd", "Sc", "Pd", "Pd", "Pd", "Pd", "Ge", "Pd", "Sc", "Sc", "Sc", "Sc", "Pd", "Pd", "Ge", "Ge", "Ge", "Ge", "Ge", "Sc", "Sc", "Ge", "Ge", "Ge", "Ge", "Ge", "Ge", "Ge", "Ge", "Ge", "Ge", "Ge", "Ge", "Ge", "Ge", "Ge", "Ge", "Ge", "Ge", "Ge", "Ge", "Ge", "Ge", "Ge", "Ge", "Ge", "Ge", "Ge", "Ge", "Ge", "Ge", "Ge", "Ge", "Ge", "Ge", "Ge", "Ge", "Ge", "Ge", "Ge", "Ge", "Ge", "Ge", "Ge", "Ge", "Ge", "Ge", "Ge", "Ge", "Ge", "Ge", "Ge", "Ge", "Ge", "Ge", "Ge", "Ge", "Ge", "Ge", "Ge", "Ge", "Ge", "Ge", "Ge", "Ge", "Ge", "Ge", "Ge", "Ge", "Ge", "Ge", "Ge", "Ge", "Ge", "Ge", "Ge", "Ge", "Ge", "Ge", "Ge", "Ge", "Ge", "Ge", "Sc", "Ge", "Sc", "Sc", "Ge", "Sc", "Ge", "Pd", "Ge", "Pd", "Sc", "Ge", "Pd", "Sc", "Sc", "Sc", "Pd", "Ge", "Pd", "Pd", "Ge", "Sc", "Pd", "Sc", "Pd", "Sc", "Sc", "Sc", "Sc", "Pd", "Pd", "Pd", "Pd", "Sc", "Pd", "Sc", "Pd", "Sc", "Pd", "Sc", "Pd", "Sc", "Pd", "Sc", "Pd", "Sc", "Pd", "Sc", "Pd", "Sc", "Pd", "Sc", "Pd", "Sc", "Pd", "Sc", "Pd"], "cartesian_positions_angstrom": [[5.077, 3.803, -14.431], [5.066, 6.828, -14.442], [2.518, 11.878, -14.282], [7.786, 11.116, -14.259], [7.918, 4.722, -14.24], [5.246, 9.831, -14.236], [2.648, 8.632, -14.214], [2.477, 5.771, -14.266], [5.121, 0.712, -14.153], [7.781, 1.859, -14.143], [7.709, 7.635, -14.138], [2.487, 2.822, -14.069], [1.142, 9.766, -12.267], [1.087, 0.654, -12.123], [3.945, 4.643, -12.124], [3.866, 10.856, -12.152], [6.608, 5.999, -12.119], [6.458, 3.471, -12.166], [1.379, 6.921, -12.129], [4.158, 7.754, -11.974], [6.56, 11.768, -11.833], [4.005, 1.866, -11.827], [1.194, 3.886, -11.752], [6.954, 8.682, -11.401], [7.042, 1.962, -10.327], [2.646, 5.945, -10.134], [5.244, 10.068, -10.055], [5.207, 5.792, -10.06], [1.662, 1.864, -9.972], [2.59, 10.116, -9.954], [7.898, 6.529, -9.774], [8.017, 9.99, -9.062], [6.028, 0.24, -8.857], [5.98, 3.723, -8.798], [5.832, 8.018, -8.631], [2.055, 8.007, -8.538], [2.02, 3.963, -8.615], [2.124, 0.045, -8.428], [7.95, 4.119, -7.251], [4.069, 3.95, -7.176], [7.958, 8.048, -7.014], [7.988, 12.078, -7.138], [4.177, 0.069, -7.127], [3.976, 8.001, -7.006], [4.021, 2.022, -5.663], [4.017, 5.946, -5.693], [4.032, 10.078, -5.699], [-0.009, 2.091, -5.744], [-0.011, 5.998, -5.665], [-0.005, 10.106, -5.644], [6.02, 10.033, -4.257], [6.02, 2.007, -4.257], [6.02, 6.02, -4.257], [2.007, 10.033, -4.257], [2.007, 2.007, -4.257], [2.007, 6.02, -4.257], [6.02, 12.04, -2.838], [6.02, 4.013, -2.838], [6.02, 8.027, -2.838], [2.007, 12.04, -2.838], [2.007, 4.013, -2.838], [2.007, 8.027, -2.838], [0.0, 8.027, -1.419], [0.0, 0.0, -1.419], [0.0, 4.013, -1.419], [4.013, 8.027, -1.419], [4.013, 0.0, -1.419], [4.013, 4.013, -1.419], [0.0, 10.033, 0.0], [0.0, 2.007, 0.0], [0.0, 6.02, 0.0], [4.013, 10.033, 0.0], [4.013, 2.007, 0.0], [4.013, 6.02, 0.0], [2.007, 6.02, 1.419], [2.007, 10.033, 1.419], [2.007, 2.007, 1.419], [6.02, 6.02, 1.419], [6.02, 10.033, 1.419], [6.02, 2.007, 1.419], [2.007, 8.027, 2.838], [2.007, 12.04, 2.838], [2.007, 4.013, 2.838], [6.02, 8.027, 2.838], [6.02, 12.04, 2.838], [6.02, 4.013, 2.838], [4.013, 4.013, 4.257], [4.013, 8.027, 4.257], [4.013, 0.0, 4.257], [8.027, 4.013, 4.257], [8.027, 8.027, 4.257], [8.027, 0.0, 4.257], [4.028, 6.025, 5.686], [3.932, 10.044, 5.685], [3.989, 2.002, 5.687], [8.089, 6.032, 5.664], [8.059, 10.03, 5.687], [8.058, 2.005, 5.7], [5.991, 10.067, 7.003], [6.085, 6.145, 7.059], [6.018, 1.962, 7.085], [2.04, 6.127, 7.122], [2.018, 1.979, 7.159], [1.981, 10.013, 7.222], [5.995, 4.079, 8.404], [2.036, 4.098, 8.457], [6.07, 11.956, 8.552], [1.906, 12.008, 8.695], [6.108, 8.168, 8.554], [2.171, 8.023, 8.698], [8.059, 3.842, 10.037], [0.135, 7.96, 10.068], [4.049, 4.191, 10.04], [3.982, 11.982, 10.099], [5.842, 1.982, 10.277], [4.186, 7.941, 10.234], [2.271, 2.198, 10.448], [6.2, 6.011, 10.465], [0.291, 0.245, 10.783], [6.364, 10.218, 10.85], [1.092, 9.848, 11.633], [3.654, 10.008, 11.586], [0.81, 4.906, 12.177], [5.175, 0.356, 12.46], [3.536, 5.505, 12.584], [4.973, 2.823, 13.005], [5.149, 7.747, 12.66], [7.74, 2.182, 12.757], [7.853, 7.517, 12.853], [2.478, 0.131, 12.946], [6.385, 4.916, 12.88], [2.445, 8.184, 12.991], [7.703, 11.264, 13.182], [2.384, 3.024, 13.146], [5.253, 10.182, 13.664], [1.057, 10.106, 15.143], [0.999, 1.086, 15.125], [0.884, 4.269, 15.075], [6.626, 8.752, 15.129], [6.317, 0.384, 15.178], [6.188, 6.07, 15.211], [3.586, 2.229, 15.388], [3.784, 8.144, 15.274], [3.636, 11.423, 15.334], [1.101, 7.2, 15.3], [6.246, 3.259, 15.35], [3.529, 5.12, 15.449], [7.711, 2.21, 17.444], [2.263, 3.186, 17.566], [7.749, 8.129, 17.491], [2.432, 9.233, 17.469], [4.988, 4.15, 17.674], [7.645, 5.122, 17.431], [2.306, 0.166, 17.533], [4.994, 1.2, 17.545], [5.081, 10.21, 17.392], [7.714, 11.221, 17.376], [2.332, 6.168, 17.532], [5.051, 7.163, 17.563], [6.382, 0.155, 19.685], [1.055, 1.147, 19.798], [6.383, 6.172, 19.776], [1.036, 7.127, 19.777], [3.655, 2.127, 19.933], [6.39, 2.985, 19.812], [1.052, 10.184, 19.726], [3.689, 11.187, 19.767], [3.72, 8.203, 19.789], [6.351, 9.238, 19.638], [0.99, 4.204, 19.778], [3.652, 5.337, 19.847]]}}], "notes_on_the_results": {"notes": ["at electron barriers under 0.28 eV the Fermi level is inside r²SCAN's own conduction band, whose electrons may hold the barrier up", "in all of its cells the two crystals have mixed, so the interface isn't abrupt: the barrier there is that of the mixed layer found, and not of the contact's own crystal and face, and the interface energy includes the heat of that reaction, as far as this thin cell and short search let it go", "the search could add or remove atoms at the chemical potentials given, as if from a reservoir, and the interface energy includes what that gained; had the two crystals been their only source, with pure elements left over, the same cells would give 0.65 J/m², or less if those elements reacted in turn"]}, "run_times": ["structure search with the learned potential PET-MAD, 4 runs (150 to 174 atoms): 541 to 724 s each on 16 vCPUs (AMD EPYC, Intel Xeon).", "r²SCAN relaxation in our DFT code, 4 runs (150 to 174 atoms): 303 to 739 s each on 16 vCPUs (AMD EPYC, Intel Xeon).", "r²SCAN single point in our DFT code (161 atoms): 146 s on 60 vCPUs (AMD EPYC).", "r²SCAN single point in our DFT code, 3 runs (150 to 174 atoms): 136 to 541 s each on 60 vCPUs (AMD EPYC, Intel Xeon)."]}